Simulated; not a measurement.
{"formula": "SrNiIrSi2", "space_group": "I-4m2", "property": "Mössbauer parameters", "of": {"nucleus": "193Ir"}, "method": {"name": "r²SCAN", "program": "dft", "known_error": "These runs use the DFT code's usual PAW data, as the ground state did."}, "notes": ["The hyperfine field rests on the calculated magnetic order, leaves out its orbital and dipolar parts, which can be as large, and isn't given as a value. It has hardly been tested at this nucleus, and may be several times off.", "Spin–orbit coupling is left out, which can move the gradients at and beside Ir. In our tests it moved some heavy elements' by next to nothing, and Bi's in Bi₂Se₃ by over half.", "The gradients are those of the magnetic state, whose order, uneven filling of the orbitals or slight distortion can give a site a gradient or an asymmetry that the structure's symmetry forbids."], "caution": "The crystal's structure or ground state is in some doubt; see the notes after the results.", "structure": {"cell": {"a": 4.053, "c": 10.56}, "sites": [["Sr", "2a", 0, 0, 0], ["Ni", "2c", 0, 0.5, 0.25], ["Ir", "2d", 0, 0.5, 0.75], ["Si", "4e", 0, 0, 0.3646]], "relaxed_in": "r²SCAN", "starting_structure": "a calculated one from the Alexandria database"}, "values": {"sites": {"Ir": {"isomer_shift_mm_per_s": 0.59, "quadrupole_splitting_mm_per_s": -1.33, "Vzz_1e21_V_per_m2": -8.65, "asymmetry": 0, "Vzz_axis": "along c", "contact_hyperfine_field_T": null}}}, "ground_state": {"method": "r²SCAN", "program": "dft", "energy_above_hull_meV_per_atom": 42, "magnetic_order": "antiferromagnetic", "kind_of_order_is_decided_in_this_method": false}, "notes_on_the_results": {"notes": ["The parameters are for atoms at rest. Velocities are for the γ ray of 73 keV. The splitting has the sign of eQVzz, for the ground level's tabulated quadrupole moment Q of +751 mb (Stone, IAEA, INDC(NDS)-0833, 2021).", "At Ir the calculation gives a contact hyperfine field of size 52.0 T.", "By Löwdin's projections in the DFT code, Ir's d orbitals hold 8.11 electrons, and dxy + dx²−y² − (dxz + dyz)/2 − dz² is −0.14, with z along the axis of Vzz. These counts move charge from anions to cations, so they compare only between sites with like neighbours, and to about 0.03 electron. A positive imbalance makes Vzz more positive, but uneven p orbitals, which aren't counted, often outweigh it.", "The isomer shift is against Ir metal, from the density at the nucleus by a straight line that is fitted to the measured shifts of 7 sites. So few sites make the known error itself unsure, and five of them are complex ions, which we calculated in salts of our own choice.", "The remaining notes are on the crystal's structure and ground state.", "The magnetic order is undecided, since the lowest states are too close to rank with confidence. DFT often gives a metal weak moments that the real one lacks, so this one's may not be real."]}, "run_times": {"this_property": ["r²SCAN single point with electric field gradients (10 atoms, 2,250 k-points, spin-polarised): 1.8 min on 16 vCPUs (Intel Xeon).", "r²SCAN single point with electric field gradients on a coarser k-mesh as a check (10 atoms, 1,024 k-points, spin-polarised): 2.0 min on 4 vCPUs (Intel Xeon).", "r²SCAN single point (10 atoms, 486 k-points, spin-polarised): 66 s on 4 vCPUs (AMD EPYC).", "Together these used 41 vCPU-minutes."]}}